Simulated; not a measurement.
{"material": "amorphous Zr₀.₇Tm₀.₃O₁.₈₅ on 4H-SiC", "family": "amorphous insulators on GaN and silicon carbide", "design": {"channel": "4H-SiC", "host": "Zr", "guest": "Tm", "share": 0.3, "nitrogen": 0}, "what": "one periodic stack of partly crystallised Zr₀.₇Tm₀.₃O₁.₈₅ and 4H-SiC(0001), with two interfaces", "formula": "Tm10Zr23C120H24O73Si120", "method": "Quenched from the melt with the learned potential PET-MAD, and partly relaxed in r²SCAN (our DFT code) with the channel's inner planes held. The barriers use this stack's line-up, HSE06 edges for the channel, and dielectric-dependent PBE0 edges for the vibrating glass. The channel is two mirrored halves, whose backs are capped with hydrogen and face each other across a gap.", "check_against_measurements": {"summary": "Barriers for holes were compared with 18 photoemission values from three groups, mostly of simple oxides on GaN. A change of insulator within one group's values was 0.63 eV off, against 1.03 eV for predicting no change, but among the metal oxides alone it was hardly better than predicting no change. Barriers for electrons failed the same check (1.6 eV off, no better than no change), and oxynitrides, the interface's own dipole and the other properties are unchecked.", "properties": {"barrier for holes": {"bar": "missed, with an error in a change of 0.63 eV, where 0.5 was allowed and predicting no change gives 1.03", "least_change_taken_as_resolved": "0.65 eV"}}, "failed": {"barrier for electrons": "an error in a change of 1.63 eV, against a bar of 0.50 and 1.60 for predicting no change"}}, "known_limit": "Against 12 measured cases on GaN and SiC, ten of this method's conduction edges were within about 0.8 eV, as often high as low. MgO's was about 3 eV too low, and that of an oxide of Al and Ti 1.5 eV too high. So a change in the barrier for electrons between insulators was no better than predicting none. Where our DFT code holds a lanthanide's 4f shell in the core, it uses pslibrary's PAW files with an added f projector. That projector was set by agreement with VASP, so a repeat in VASP isn't wholly independent.", "caveats": ["The learned potential treated Tm as Lu. DFT has Tm with its 4f shell in the core, so the edges leave out any 4f levels.", "By our own rule, a cell is partly crystallised if its cations' strongest Bragg peak is over half a perfect crystal's. Glassy ones have 0.15 to 0.4 of it, and some lie between.", "The hybrid's gaps of these glasses can miss those of real films by about 2 eV either way. Silica's is 9.9 eV against a measured 8.9 (Afanas'ev and Stesmans, 2000), and MgO's barriers on GaN are 2.3 eV for holes and 0.1 for electrons, against a measured 1.2 and 2.8 (Supardan and colleagues, 2019)."], "quench_ps": 13.8, "partly_crystallised": true, "strongest_bragg_peak_of_the_cations": 0.545, "barriers_ev": {"electrons": -0.132, "holes": 2.716}, "r2scan_gap_at_one_k_point_ev": 2.428, "largest_force_left_ev_angstrom": 0.029, "structure_from_learned_potential": {"lattice_angstrom": [[9.228, 5.328, 0.0], [-9.228, 5.328, 0.0], [0.0, 0.0, 44.406]], "sites_fractional": [["Si", 0.9996, 0.506, 0.6169], ["Si", 0.1666, 0.8378, 0.6182], ["Si", 0.0015, 0.0071, 0.6194], ["Si", 0.17, 0.3383, 0.6167], ["Si", 0.3359, 0.6737, 0.6175], ["Si", 0.3346, 0.1716, 0.6161], ["Si", 0.5018, 0.505, 0.6168], ["Si", 0.6659, 0.8355, 0.618], ["Si", 0.5003, 0.0054, 0.6164], ["Si", 0.6637, 0.3373, 0.6171], ["Si", 0.8315, 0.6746, 0.6175], ["Si", 0.8354, 0.1718, 0.6182], ["C", 0.1679, 0.6707, 0.6035], ["C", 0.3331, 0.0033, 0.6029], ["C", 0.1661, 0.1705, 0.6031], ["C", 0.3349, 0.5058, 0.6032], ["C", 0.501, 0.8375, 0.603], ["C", 0.4998, 0.3381, 0.6022], ["C", 0.666, 0.6712, 0.6025], ["C", 0.8335, 0.0035, 0.6044], ["C", 0.6687, 0.1715, 0.6033], ["C", 0.8332, 0.5059, 0.6036], ["C", 0.0005, 0.8398, 0.6038], ["C", 0.0016, 0.3384, 0.6035], ["Si", 0.1669, 0.6673, 0.5607], ["Si", 0.333, 0.0002, 0.5605], ["Si", 0.1659, 0.1668, 0.5606], ["Si", 0.3336, 0.5011, 0.5605], ["Si", 0.5001, 0.8337, 0.5605], ["Si", 0.5001, 0.3342, 0.5602], ["Si", 0.6667, 0.6676, 0.5604], ["Si", 0.8333, 0.0003, 0.5612], ["Si", 0.6672, 0.1674, 0.5607], ["Si", 0.8334, 0.5012, 0.5608], ["Si", 0.0, 0.8348, 0.5611], ["Si", 0.0001, 0.334, 0.5607], ["C", 0.1667, 0.5, 0.5464], ["C", 0.3333, 0.8333, 0.5464], ["C", 0.1667, 1.0, 0.5464], ["C", 0.3333, 0.3333, 0.5464], ["C", 0.5, 0.6667, 0.5464], ["C", 0.5, 0.1667, 0.5464], ["C", 0.6667, 0.5, 0.5464], ["C", 0.8333, 0.8333, 0.5464], ["C", 0.6667, 1.0, 0.5464], ["C", 0.8333, 0.3333, 0.5464], ["C", 0.0, 0.6667, 0.5464], ["C", 0.0, 0.1667, 0.5464], ["Si", 0.1667, 0.5, 0.5037], ["Si", 0.3333, 0.8333, 0.5037], ["Si", 0.1667, 1.0, 0.5037], ["Si", 0.3333, 0.3333, 0.5037], ["Si", 0.5, 0.6667, 0.5037], ["Si", 0.5, 0.1667, 0.5037], ["Si", 0.6667, 0.5, 0.5037], ["Si", 0.8333, 0.8333, 0.5037], ["Si", 0.6667, 1.0, 0.5037], ["Si", 0.8333, 0.3333, 0.5037], ["Si", 0.0, 0.6667, 0.5037], ["Si", 0.0, 0.1667, 0.5037], ["C", 0.1667, 0.6667, 0.4895], ["C", 0.3333, 0.0, 0.4895], ["C", 0.1667, 0.1667, 0.4895], ["C", 0.3333, 0.5, 0.4895], ["C", 0.5, 0.8333, 0.4895], ["C", 0.5, 0.3333, 0.4895], ["C", 0.6667, 0.6667, 0.4895], ["C", 0.8333, 0.0, 0.4895], ["C", 0.6667, 0.1667, 0.4895], ["C", 0.8333, 0.5, 0.4895], ["C", 0.0, 0.8333, 0.4895], ["C", 0.0, 0.3333, 0.4895], ["Si", 0.1667, 0.6667, 0.447], ["Si", 0.3333, 0.0, 0.447], ["Si", 0.1667, 0.1667, 0.447], ["Si", 0.3333, 0.5, 0.447], ["Si", 0.5, 0.8333, 0.447], ["Si", 0.5, 0.3333, 0.447], ["Si", 0.6667, 0.6667, 0.447], ["Si", 0.8333, 0.0, 0.447], ["Si", 0.6667, 0.1667, 0.447], ["Si", 0.8333, 0.5, 0.447], ["Si", 0.0, 0.8333, 0.447], ["Si", 0.0, 0.3333, 0.447], ["C", 1.0, 0.5, 0.433], ["C", 0.1667, 0.8333, 0.433], ["C", 0.0, 0.0, 0.433], ["C", 0.1667, 0.3333, 0.433], ["C", 0.3333, 0.6667, 0.433], ["C", 0.3333, 0.1667, 0.433], ["C", 0.5, 0.5, 0.433], ["C", 0.6667, 0.8333, 0.433], ["C", 0.5, 1.0, 0.433], ["C", 0.6667, 0.3333, 0.433], ["C", 0.8333, 0.6667, 0.433], ["C", 0.8333, 0.1667, 0.433], ["Si", 1.0, 0.5, 0.3903], ["Si", 0.1667, 0.8333, 0.3903], ["Si", 0.0, 0.0, 0.3903], ["Si", 0.1667, 0.3333, 0.3903], ["Si", 0.3333, 0.6667, 0.3903], ["Si", 0.3333, 0.1667, 0.3903], ["Si", 0.5, 0.5, 0.3903], ["Si", 0.6667, 0.8333, 0.3903], ["Si", 0.5, 1.0, 0.3903], ["Si", 0.6667, 0.3333, 0.3903], ["Si", 0.8333, 0.6667, 0.3903], ["Si", 0.8333, 0.1667, 0.3903], ["C", 0.1667, 0.6667, 0.3761], ["C", 0.3333, 0.0, 0.3761], ["C", 0.1667, 0.1667, 0.3761], ["C", 0.3333, 0.5, 0.3761], ["C", 0.5, 0.8333, 0.3761], ["C", 0.5, 0.3333, 0.3761], ["C", 0.6667, 0.6667, 0.3761], ["C", 0.8333, 0.0, 0.3761], ["C", 0.6667, 0.1667, 0.3761], ["C", 0.8333, 0.5, 0.3761], ["C", 0.0, 0.8333, 0.3761], ["C", 0.0, 0.3333, 0.3761], ["H", 0.1667, 0.6667, 0.352], ["H", 0.3333, 0.0, 0.352], ["H", 0.1667, 0.1667, 0.352], ["H", 0.3333, 0.5, 0.352], ["H", 0.5, 0.8333, 0.352], ["H", 0.5, 0.3333, 0.352], ["H", 0.6667, 0.6667, 0.352], ["H", 0.8333, 0.0, 0.352], ["H", 0.6667, 0.1667, 0.352], ["H", 0.8333, 0.5, 0.352], ["H", 0.0, 0.8333, 0.352], ["H", 0.0, 0.3333, 0.352], ["Si", 0.9985, 0.4967, 0.9989], ["Si", 0.1642, 0.8301, 0.9989], ["Si", 0.9991, 0.9969, 0.0002], ["Si", 0.1647, 0.3326, 0.9989], ["Si", 0.3337, 0.6645, 0.9994], ["Si", 0.3336, 0.167, 0.9993], ["Si", 0.5004, 0.5017, 0.9989], ["Si", 0.6694, 0.8332, 0.0013], ["Si", 0.5022, 0.9947, 0.0003], ["Si", 0.6661, 0.3297, 0.9995], ["Si", 0.8306, 0.6622, 0.0007], ["Si", 0.8341, 0.1668, 0.0001], ["C", 0.1662, 0.6646, 0.0129], ["C", 0.3342, 0.999, 0.0129], ["C", 0.1663, 0.165, 0.0133], ["C", 0.3323, 0.4981, 0.0134], ["C", 0.5005, 0.8297, 0.0146], ["C", 0.5, 0.333, 0.0131], ["C", 0.6662, 0.6655, 0.0146], ["C", 0.8351, 0.0003, 0.0142], ["C", 0.6657, 0.1639, 0.0141], ["C", 0.8321, 0.4968, 0.0139], ["C", 0.9987, 0.8305, 0.014], ["C", 0.0003, 0.3328, 0.0142], ["Si", 0.1665, 0.6661, 0.056], ["Si", 0.3335, 0.0, 0.0561], ["Si", 0.1666, 0.1665, 0.0563], ["Si", 0.333, 0.4997, 0.0562], ["Si", 0.4999, 0.8325, 0.0569], ["Si", 0.5, 0.3333, 0.0562], ["Si", 0.6663, 0.6662, 0.0569], ["Si", 0.8339, 0.0003, 0.0568], ["Si", 0.6665, 0.1664, 0.0566], ["Si", 0.8331, 0.4992, 0.0565], ["Si", 0.9999, 0.8329, 0.0566], ["Si", 0.0003, 0.3335, 0.0565], ["C", 0.1667, 0.5, 0.0708], ["C", 0.3333, 0.8333, 0.0708], ["C", 0.1667, 1.0, 0.0708], ["C", 0.3333, 0.3333, 0.0708], ["C", 0.5, 0.6667, 0.0708], ["C", 0.5, 0.1667, 0.0708], ["C", 0.6667, 0.5, 0.0708], ["C", 0.8333, 0.8333, 0.0708], ["C", 0.6667, 1.0, 0.0708], ["C", 0.8333, 0.3333, 0.0708], ["C", 0.0, 0.6667, 0.0708], ["C", 0.0, 0.1667, 0.0708], ["Si", 0.1667, 0.5, 0.1134], ["Si", 0.3333, 0.8333, 0.1134], ["Si", 0.1667, 1.0, 0.1134], ["Si", 0.3333, 0.3333, 0.1134], ["Si", 0.5, 0.6667, 0.1134], ["Si", 0.5, 0.1667, 0.1134], ["Si", 0.6667, 0.5, 0.1134], ["Si", 0.8333, 0.8333, 0.1134], ["Si", 0.6667, 1.0, 0.1134], ["Si", 0.8333, 0.3333, 0.1134], ["Si", 0.0, 0.6667, 0.1134], ["Si", 0.0, 0.1667, 0.1134], ["C", 0.1667, 0.6667, 0.1276], ["C", 0.3333, 0.0, 0.1276], ["C", 0.1667, 0.1667, 0.1276], ["C", 0.3333, 0.5, 0.1276], ["C", 0.5, 0.8333, 0.1276], ["C", 0.5, 0.3333, 0.1276], ["C", 0.6667, 0.6667, 0.1276], ["C", 0.8333, 0.0, 0.1276], ["C", 0.6667, 0.1667, 0.1276], ["C", 0.8333, 0.5, 0.1276], ["C", 0.0, 0.8333, 0.1276], ["C", 0.0, 0.3333, 0.1276], ["Si", 0.1667, 0.6667, 0.1701], ["Si", 0.3333, 0.0, 0.1701], ["Si", 0.1667, 0.1667, 0.1701], ["Si", 0.3333, 0.5, 0.1701], ["Si", 0.5, 0.8333, 0.1701], ["Si", 0.5, 0.3333, 0.1701], ["Si", 0.6667, 0.6667, 0.1701], ["Si", 0.8333, 0.0, 0.1701], ["Si", 0.6667, 0.1667, 0.1701], ["Si", 0.8333, 0.5, 0.1701], ["Si", 0.0, 0.8333, 0.1701], ["Si", 0.0, 0.3333, 0.1701], ["C", 1.0, 0.5, 0.1842], ["C", 0.1667, 0.8333, 0.1842], ["C", 0.0, 0.0, 0.1842], ["C", 0.1667, 0.3333, 0.1842], ["C", 0.3333, 0.6667, 0.1842], ["C", 0.3333, 0.1667, 0.1842], ["C", 0.5, 0.5, 0.1842], ["C", 0.6667, 0.8333, 0.1842], ["C", 0.5, 1.0, 0.1842], ["C", 0.6667, 0.3333, 0.1842], ["C", 0.8333, 0.6667, 0.1842], ["C", 0.8333, 0.1667, 0.1842], ["Si", 1.0, 0.5, 0.2268], ["Si", 0.1667, 0.8333, 0.2268], ["Si", 0.0, 0.0, 0.2268], ["Si", 0.1667, 0.3333, 0.2268], ["Si", 0.3333, 0.6667, 0.2268], ["Si", 0.3333, 0.1667, 0.2268], ["Si", 0.5, 0.5, 0.2268], ["Si", 0.6667, 0.8333, 0.2268], ["Si", 0.5, 1.0, 0.2268], ["Si", 0.6667, 0.3333, 0.2268], ["Si", 0.8333, 0.6667, 0.2268], ["Si", 0.8333, 0.1667, 0.2268], ["C", 0.1667, 0.6667, 0.241], ["C", 0.3333, 0.0, 0.241], ["C", 0.1667, 0.1667, 0.241], ["C", 0.3333, 0.5, 0.241], ["C", 0.5, 0.8333, 0.241], ["C", 0.5, 0.3333, 0.241], ["C", 0.6667, 0.6667, 0.241], ["C", 0.8333, 0.0, 0.241], ["C", 0.6667, 0.1667, 0.241], ["C", 0.8333, 0.5, 0.241], ["C", 0.0, 0.8333, 0.241], ["C", 0.0, 0.3333, 0.241], ["H", 0.1667, 0.6667, 0.2651], ["H", 0.3333, 0.0, 0.2651], ["H", 0.1667, 0.1667, 0.2651], ["H", 0.3333, 0.5, 0.2651], ["H", 0.5, 0.8333, 0.2651], ["H", 0.5, 0.3333, 0.2651], ["H", 0.6667, 0.6667, 0.2651], ["H", 0.8333, 0.0, 0.2651], ["H", 0.6667, 0.1667, 0.2651], ["H", 0.8333, 0.5, 0.2651], ["H", 0.0, 0.8333, 0.2651], ["H", 0.0, 0.3333, 0.2651], ["Zr", 0.7751, 0.6743, 0.8044], ["O", 0.8205, 0.6875, 0.654], ["O", 0.8015, 0.389, 0.8366], ["O", 0.1579, 0.831, 0.6543], ["O", 0.3042, 0.2414, 0.8133], ["Tm", 0.0065, 0.8121, 0.6857], ["O", 0.7111, 0.36, 0.9061], ["O", 0.9838, 0.4822, 0.9623], ["O", 0.4456, 0.9153, 0.9074], ["Zr", 0.5286, 0.88, 0.6824], ["O", 0.2385, 0.0036, 0.8942], ["O", 0.4502, 0.1794, 0.8529], ["O", 0.0072, 0.464, 0.7748], ["O", 0.9503, 0.6665, 0.7925], ["Zr", 0.2694, 0.9375, 0.7459], ["O", 0.5776, 0.6758, 0.8215], ["O", 0.0724, 0.2586, 0.7906], ["O", 0.7492, 0.3219, 0.7343], ["O", 0.8525, 0.9075, 0.7954], ["O", 0.2821, 0.0605, 0.7117], ["O", 0.1415, 0.2293, 0.7107], ["O", 0.6033, 0.4515, 0.8011], ["O", 0.6576, 0.3377, 0.6532], ["Zr", 0.9298, 0.114, 0.6916], ["O", 0.3778, 0.6393, 0.8929], ["O", 0.9928, 0.9889, 0.9624], ["O", 0.1079, 0.2661, 0.8853], ["O", 0.002, 0.5064, 0.6549], ["Zr", 0.0796, 0.0821, 0.8019], ["Tm", 0.3918, 0.9625, 0.8654], ["Zr", 0.6634, 0.1189, 0.7461], ["Zr", 0.5026, 0.7997, 0.9346], ["O", 0.5019, 0.9754, 0.9632], ["Zr", 0.8832, 0.0762, 0.8775], ["O", 0.9689, 0.9775, 0.9034], ["Zr", 0.5605, 0.6594, 0.8705], ["O", 0.508, 0.5086, 0.9624], ["O", 0.1807, 0.349, 0.6544], ["Tm", 0.1023, 0.3551, 0.7463], ["O", 0.3615, 0.4501, 0.8523], ["Tm", 0.1536, 0.1769, 0.9331], ["O", 0.4993, 0.9981, 0.6531], ["Tm", 0.5616, 0.2174, 0.8095], ["O", 0.1789, 0.8052, 0.8493], ["O", 0.0036, 0.0192, 0.6567], ["Tm", 0.1379, 0.678, 0.8084], ["O", 0.2903, 0.7745, 0.7741], ["Tm", 0.5525, 0.3992, 0.9298], ["O", 0.1557, 0.9936, 0.775], ["Zr", 0.8192, 0.5086, 0.8755], ["Zr", 0.2953, 0.2251, 0.8636], ["O", 0.8111, 0.1602, 0.904], ["O", 0.526, 0.9931, 0.8274], ["O", 0.8807, 0.904, 0.7069], ["O", 0.1182, 0.4943, 0.8354], ["Tm", 0.8954, 0.5723, 0.747], ["Zr", 0.9325, 0.3306, 0.8113], ["O", 0.6683, 0.3243, 0.9621], ["Zr", 0.4072, 0.7115, 0.7485], ["O", 0.7386, 0.1755, 0.791], ["O", 0.4797, 0.1004, 0.7659], ["Tm", 0.3333, 0.9868, 0.9384], ["Zr", 0.8398, 0.8131, 0.9358], ["O", 0.8808, 0.1042, 0.7431], ["O", 0.3483, 0.673, 0.9622], ["O", 0.8493, 0.1829, 0.6552], ["O", 0.3414, 0.5185, 0.7725], ["O", 0.3322, 0.1685, 0.9611], ["O", 0.701, 0.8906, 0.8583], ["Zr", 0.6407, 0.5999, 0.6885], ["O", 0.8222, 0.6629, 0.9637], ["O", 0.3535, 0.2881, 0.9063], ["O", 0.8782, 0.1365, 0.8338], ["O", 0.9199, 0.7082, 0.9042], ["O", 0.6083, 0.8877, 0.7691], ["O", 0.8147, 0.5717, 0.7021], ["O", 0.6279, 0.5251, 0.8833], ["O", 0.4191, 0.8789, 0.7215], ["Zr", 0.6856, 0.9609, 0.8153], ["O", 0.5062, 0.5128, 0.6535], ["Zr", 0.1654, 0.4985, 0.6784], ["O", 0.0825, 0.7622, 0.7282], ["O", 0.5821, 0.7374, 0.7167], ["Zr", 0.1738, 0.478, 0.878], ["O", 0.1638, 0.8349, 0.9623], ["O", 0.988, 0.3484, 0.7036], ["O", 0.1587, 0.325, 0.9622], ["O", 0.7626, 0.6822, 0.7574], ["Tm", 0.8024, 0.3631, 0.6859], ["Zr", 0.8434, 0.325, 0.935], ["O", 0.8645, 0.7034, 0.847], ["O", 0.6529, 0.8279, 0.6553], ["O", 0.3367, 0.6777, 0.6557], ["Zr", 0.0434, 0.8589, 0.8736], ["O", 0.6791, 0.839, 0.9638], ["O", 0.2546, 0.5617, 0.7194], ["O", 0.0874, 0.0451, 0.8476], ["O", 0.6981, 0.053, 0.7029], ["O", 0.6563, 0.7662, 0.9107], ["Zr", 0.7773, 0.8749, 0.746], ["O", 0.8304, 0.1736, 0.9637], ["Zr", 0.3233, 0.2433, 0.6926], ["Zr", 0.4178, 0.4593, 0.8069], ["O", 0.4975, 0.417, 0.7087], ["O", 0.3355, 0.18, 0.6522], ["O", 0.9963, 0.4751, 0.8942]]}, "structure_after_r2scan": {"lattice_angstrom": [[9.228, 5.328, 0.0], [-9.228, 5.328, 0.0], [0.0, 0.0, 44.406]], "sites_fractional": [["Si", 0.9977, 0.503, 0.6168], ["Si", 0.1655, 0.8353, 0.6181], ["Si", 0.0004, 0.0044, 0.619], ["Si", 0.1689, 0.3365, 0.6163], ["Si", 0.3344, 0.6717, 0.6171], ["Si", 0.3333, 0.1692, 0.6159], ["Si", 0.5005, 0.5039, 0.6166], ["Si", 0.6668, 0.837, 0.6175], ["Si", 0.4982, 0.0038, 0.6162], ["Si", 0.6634, 0.3376, 0.6177], ["Si", 0.8301, 0.6713, 0.6177], ["Si", 0.8363, 0.1703, 0.6178], ["C", 0.1664, 0.6686, 0.6035], ["C", 0.3317, 0.0016, 0.6027], ["C", 0.1655, 0.1688, 0.6032], ["C", 0.334, 0.5043, 0.6032], ["C", 0.5001, 0.8365, 0.603], ["C", 0.499, 0.3367, 0.6025], ["C", 0.6657, 0.6707, 0.6028], ["C", 0.834, 0.0029, 0.6039], ["C", 0.6681, 0.1708, 0.604], ["C", 0.8322, 0.5041, 0.6036], ["C", 0.9992, 0.8372, 0.604], ["C", 0.0011, 0.337, 0.6032], ["Si", 0.1666, 0.6669, 0.5607], ["Si", 0.3327, 0.9999, 0.5604], ["Si", 0.1659, 0.1666, 0.5605], ["Si", 0.3335, 0.5008, 0.5604], ["Si", 0.4999, 0.8334, 0.5604], ["Si", 0.5, 0.334, 0.5603], ["Si", 0.6667, 0.6675, 0.5605], ["Si", 0.8335, 0.0002, 0.5609], ["Si", 0.6671, 0.1675, 0.5609], ["Si", 0.8332, 0.5008, 0.5608], ["Si", 0.9997, 0.8342, 0.5611], ["Si", 0.0001, 0.3338, 0.5605], ["C", 0.1667, 0.5, 0.5464], ["C", 0.3333, 0.8333, 0.5464], ["C", 0.1667, 1.0, 0.5464], ["C", 0.3333, 0.3333, 0.5464], ["C", 0.5, 0.6667, 0.5464], ["C", 0.5, 0.1667, 0.5464], ["C", 0.6667, 0.5, 0.5464], ["C", 0.8333, 0.8333, 0.5464], ["C", 0.6667, 1.0, 0.5464], ["C", 0.8333, 0.3333, 0.5464], ["C", 0.0, 0.6667, 0.5464], ["C", 0.0, 0.1667, 0.5464], ["Si", 0.1667, 0.5, 0.5037], ["Si", 0.3333, 0.8333, 0.5037], ["Si", 0.1667, 1.0, 0.5037], ["Si", 0.3333, 0.3333, 0.5037], ["Si", 0.5, 0.6667, 0.5037], ["Si", 0.5, 0.1667, 0.5037], ["Si", 0.6667, 0.5, 0.5037], ["Si", 0.8333, 0.8333, 0.5037], ["Si", 0.6667, 1.0, 0.5037], ["Si", 0.8333, 0.3333, 0.5037], ["Si", 0.0, 0.6667, 0.5037], ["Si", 0.0, 0.1667, 0.5037], ["C", 0.1667, 0.6667, 0.4895], ["C", 0.3333, 0.0, 0.4895], ["C", 0.1667, 0.1667, 0.4895], ["C", 0.3333, 0.5, 0.4895], ["C", 0.5, 0.8333, 0.4895], ["C", 0.5, 0.3333, 0.4895], ["C", 0.6667, 0.6667, 0.4895], ["C", 0.8333, 0.0, 0.4895], ["C", 0.6667, 0.1667, 0.4895], ["C", 0.8333, 0.5, 0.4895], ["C", 0.0, 0.8333, 0.4895], ["C", 0.0, 0.3333, 0.4895], ["Si", 0.1667, 0.6667, 0.447], ["Si", 0.3333, 0.0, 0.447], ["Si", 0.1667, 0.1667, 0.447], ["Si", 0.3333, 0.5, 0.447], ["Si", 0.5, 0.8333, 0.447], ["Si", 0.5, 0.3333, 0.447], ["Si", 0.6667, 0.6667, 0.447], ["Si", 0.8333, 0.0, 0.447], ["Si", 0.6667, 0.1667, 0.447], ["Si", 0.8333, 0.5, 0.447], ["Si", 0.0, 0.8333, 0.447], ["Si", 0.0, 0.3333, 0.447], ["C", 1.0, 0.5, 0.433], ["C", 0.1667, 0.8333, 0.433], ["C", 0.0, 0.0, 0.433], ["C", 0.1667, 0.3333, 0.433], ["C", 0.3333, 0.6667, 0.433], ["C", 0.3333, 0.1667, 0.433], ["C", 0.5, 0.5, 0.433], ["C", 0.6667, 0.8333, 0.433], ["C", 0.5, 1.0, 0.433], ["C", 0.6667, 0.3333, 0.433], ["C", 0.8333, 0.6667, 0.433], ["C", 0.8333, 0.1667, 0.433], ["Si", 1.0, 0.5, 0.3903], ["Si", 0.1667, 0.8333, 0.3903], ["Si", 0.0, 0.0, 0.3903], ["Si", 0.1667, 0.3333, 0.3903], ["Si", 0.3333, 0.6667, 0.3903], ["Si", 0.3333, 0.1667, 0.3903], ["Si", 0.5, 0.5, 0.3903], ["Si", 0.6667, 0.8333, 0.3903], ["Si", 0.5, 1.0, 0.3903], ["Si", 0.6667, 0.3333, 0.3903], ["Si", 0.8333, 0.6667, 0.3903], ["Si", 0.8333, 0.1667, 0.3903], ["C", 0.1667, 0.6667, 0.3761], ["C", 0.3333, 0.0, 0.3761], ["C", 0.1667, 0.1667, 0.3761], ["C", 0.3333, 0.5, 0.3761], ["C", 0.5, 0.8333, 0.3761], ["C", 0.5, 0.3333, 0.3761], ["C", 0.6667, 0.6667, 0.3761], ["C", 0.8333, 0.0, 0.3761], ["C", 0.6667, 0.1667, 0.3761], ["C", 0.8333, 0.5, 0.3761], ["C", 0.0, 0.8333, 0.3761], ["C", 0.0, 0.3333, 0.3761], ["H", 0.1667, 0.6667, 0.352], ["H", 0.3333, 0.0, 0.352], ["H", 0.1667, 0.1667, 0.352], ["H", 0.3333, 0.5, 0.352], ["H", 0.5, 0.8333, 0.352], ["H", 0.5, 0.3333, 0.352], ["H", 0.6667, 0.6667, 0.352], ["H", 0.8333, 0.0, 0.352], ["H", 0.6667, 0.1667, 0.352], ["H", 0.8333, 0.5, 0.352], ["H", 0.0, 0.8333, 0.352], ["H", 0.0, 0.3333, 0.352], ["Si", 0.9976, 0.4939, 0.9988], ["Si", 0.1648, 0.8291, 0.9988], ["Si", 0.9977, 0.994, 0.0004], ["Si", 0.1643, 0.3305, 0.9989], ["Si", 0.3333, 0.6621, 0.9995], ["Si", 0.3333, 0.1646, 0.9997], ["Si", 0.5004, 0.4986, 0.9988], ["Si", 0.6696, 0.8313, 0.0016], ["Si", 0.5019, 0.9931, 0.0006], ["Si", 0.6664, 0.3277, 0.9998], ["Si", 0.8312, 0.6603, 0.0013], ["Si", 0.8332, 0.1639, 0.0008], ["C", 0.1656, 0.6627, 0.0126], ["C", 0.3341, 0.9971, 0.0132], ["C", 0.1656, 0.163, 0.0132], ["C", 0.3323, 0.496, 0.0132], ["C", 0.5004, 0.8278, 0.0146], ["C", 0.5002, 0.3309, 0.0132], ["C", 0.6661, 0.6634, 0.0146], ["C", 0.8346, 0.9983, 0.0146], ["C", 0.6655, 0.1621, 0.0144], ["C", 0.8324, 0.4949, 0.014], ["C", 0.9992, 0.8289, 0.0141], ["C", 0.0001, 0.3308, 0.0142], ["Si", 0.1662, 0.6656, 0.0559], ["Si", 0.3335, 0.9996, 0.0562], ["Si", 0.1663, 0.1661, 0.0563], ["Si", 0.333, 0.4992, 0.0561], ["Si", 0.4999, 0.8321, 0.0569], ["Si", 0.5001, 0.333, 0.0562], ["Si", 0.6661, 0.6658, 0.0568], ["Si", 0.8338, 0.9999, 0.057], ["Si", 0.6662, 0.166, 0.0567], ["Si", 0.8332, 0.4988, 0.0566], ["Si", 0.0001, 0.8326, 0.0566], ["Si", 0.0003, 0.3332, 0.0565], ["C", 0.1667, 0.5, 0.0708], ["C", 0.3333, 0.8333, 0.0708], ["C", 0.1667, 1.0, 0.0708], ["C", 0.3333, 0.3333, 0.0708], ["C", 0.5, 0.6667, 0.0708], ["C", 0.5, 0.1667, 0.0708], ["C", 0.6667, 0.5, 0.0708], ["C", 0.8333, 0.8333, 0.0708], ["C", 0.6667, 1.0, 0.0708], ["C", 0.8333, 0.3333, 0.0708], ["C", 0.0, 0.6667, 0.0708], ["C", 0.0, 0.1667, 0.0708], ["Si", 0.1667, 0.5, 0.1134], ["Si", 0.3333, 0.8333, 0.1134], ["Si", 0.1667, 1.0, 0.1134], ["Si", 0.3333, 0.3333, 0.1134], ["Si", 0.5, 0.6667, 0.1134], ["Si", 0.5, 0.1667, 0.1134], ["Si", 0.6667, 0.5, 0.1134], ["Si", 0.8333, 0.8333, 0.1134], ["Si", 0.6667, 1.0, 0.1134], ["Si", 0.8333, 0.3333, 0.1134], ["Si", 0.0, 0.6667, 0.1134], ["Si", 0.0, 0.1667, 0.1134], ["C", 0.1667, 0.6667, 0.1276], ["C", 0.3333, 0.0, 0.1276], ["C", 0.1667, 0.1667, 0.1276], ["C", 0.3333, 0.5, 0.1276], ["C", 0.5, 0.8333, 0.1276], ["C", 0.5, 0.3333, 0.1276], ["C", 0.6667, 0.6667, 0.1276], ["C", 0.8333, 0.0, 0.1276], ["C", 0.6667, 0.1667, 0.1276], ["C", 0.8333, 0.5, 0.1276], ["C", 0.0, 0.8333, 0.1276], ["C", 0.0, 0.3333, 0.1276], ["Si", 0.1667, 0.6667, 0.1701], ["Si", 0.3333, 0.0, 0.1701], ["Si", 0.1667, 0.1667, 0.1701], ["Si", 0.3333, 0.5, 0.1701], ["Si", 0.5, 0.8333, 0.1701], ["Si", 0.5, 0.3333, 0.1701], ["Si", 0.6667, 0.6667, 0.1701], ["Si", 0.8333, 0.0, 0.1701], ["Si", 0.6667, 0.1667, 0.1701], ["Si", 0.8333, 0.5, 0.1701], ["Si", 0.0, 0.8333, 0.1701], ["Si", 0.0, 0.3333, 0.1701], ["C", 1.0, 0.5, 0.1842], ["C", 0.1667, 0.8333, 0.1842], ["C", 0.0, 0.0, 0.1842], ["C", 0.1667, 0.3333, 0.1842], ["C", 0.3333, 0.6667, 0.1842], ["C", 0.3333, 0.1667, 0.1842], ["C", 0.5, 0.5, 0.1842], ["C", 0.6667, 0.8333, 0.1842], ["C", 0.5, 1.0, 0.1842], ["C", 0.6667, 0.3333, 0.1842], ["C", 0.8333, 0.6667, 0.1842], ["C", 0.8333, 0.1667, 0.1842], ["Si", 1.0, 0.5, 0.2268], ["Si", 0.1667, 0.8333, 0.2268], ["Si", 0.0, 0.0, 0.2268], ["Si", 0.1667, 0.3333, 0.2268], ["Si", 0.3333, 0.6667, 0.2268], ["Si", 0.3333, 0.1667, 0.2268], ["Si", 0.5, 0.5, 0.2268], ["Si", 0.6667, 0.8333, 0.2268], ["Si", 0.5, 1.0, 0.2268], ["Si", 0.6667, 0.3333, 0.2268], ["Si", 0.8333, 0.6667, 0.2268], ["Si", 0.8333, 0.1667, 0.2268], ["C", 0.1667, 0.6667, 0.241], ["C", 0.3333, 0.0, 0.241], ["C", 0.1667, 0.1667, 0.241], ["C", 0.3333, 0.5, 0.241], ["C", 0.5, 0.8333, 0.241], ["C", 0.5, 0.3333, 0.241], ["C", 0.6667, 0.6667, 0.241], ["C", 0.8333, 0.0, 0.241], ["C", 0.6667, 0.1667, 0.241], ["C", 0.8333, 0.5, 0.241], ["C", 0.0, 0.8333, 0.241], ["C", 0.0, 0.3333, 0.241], ["H", 0.1667, 0.6667, 0.2651], ["H", 0.3333, 0.0, 0.2651], ["H", 0.1667, 0.1667, 0.2651], ["H", 0.3333, 0.5, 0.2651], ["H", 0.5, 0.8333, 0.2651], ["H", 0.5, 0.3333, 0.2651], ["H", 0.6667, 0.6667, 0.2651], ["H", 0.8333, 0.0, 0.2651], ["H", 0.6667, 0.1667, 0.2651], ["H", 0.8333, 0.5, 0.2651], ["H", 0.0, 0.8333, 0.2651], ["H", 0.0, 0.3333, 0.2651], ["Zr", 0.7698, 0.6446, 0.8041], ["O", 0.8174, 0.6766, 0.6545], ["O", 0.7942, 0.3532, 0.8354], ["O", 0.1583, 0.8264, 0.6543], ["O", 0.2841, 0.221, 0.8146], ["Tm", 0.0025, 0.7823, 0.6865], ["O", 0.7049, 0.3365, 0.9058], ["O", 0.9812, 0.475, 0.9621], ["O", 0.451, 0.9099, 0.9079], ["Zr", 0.5206, 0.8715, 0.6802], ["O", 0.2342, 0.9768, 0.8923], ["O", 0.4388, 0.1464, 0.8509], ["O", 0.0071, 0.4392, 0.7742], ["O", 0.9412, 0.6313, 0.7922], ["Zr", 0.2664, 0.9119, 0.7475], ["O", 0.5754, 0.6574, 0.8217], ["O", 0.0555, 0.2195, 0.7859], ["O", 0.7373, 0.2917, 0.7353], ["O", 0.8493, 0.8759, 0.7947], ["O", 0.267, 0.0276, 0.7124], ["O", 0.125, 0.2012, 0.7109], ["O", 0.5936, 0.423, 0.8031], ["O", 0.6591, 0.3444, 0.6541], ["Zr", 0.9181, 0.0873, 0.6911], ["O", 0.3707, 0.6299, 0.889], ["O", 0.9893, 0.9831, 0.9627], ["O", 0.1117, 0.2494, 0.8858], ["O", 0.997, 0.4977, 0.6548], ["Zr", 0.0717, 0.0544, 0.8022], ["Tm", 0.3842, 0.9293, 0.8649], ["Zr", 0.6516, 0.0852, 0.7448], ["Zr", 0.505, 0.7967, 0.9357], ["O", 0.5008, 0.973, 0.9635], ["Zr", 0.8881, 0.0586, 0.8771], ["O", 0.9683, 0.9582, 0.9039], ["Zr", 0.5575, 0.6414, 0.8708], ["O", 0.5081, 0.5016, 0.9623], ["O", 0.1783, 0.3471, 0.6541], ["Tm", 0.1143, 0.3485, 0.7453], ["O", 0.3643, 0.4287, 0.8537], ["Tm", 0.1486, 0.1684, 0.9341], ["O", 0.4915, 0.9948, 0.6531], ["Tm", 0.5662, 0.1908, 0.8099], ["O", 0.1698, 0.7697, 0.8494], ["O", 0.0009, 0.0141, 0.6564], ["Tm", 0.1308, 0.6464, 0.8076], ["O", 0.2873, 0.7478, 0.7737], ["Tm", 0.5518, 0.3877, 0.93], ["O", 0.1528, 0.9606, 0.7777], ["Zr", 0.8122, 0.4808, 0.8744], ["Zr", 0.2889, 0.1953, 0.8641], ["O", 0.825, 0.1493, 0.9044], ["O", 0.5272, 0.9638, 0.8281], ["O", 0.8853, 0.8819, 0.707], ["O", 0.1143, 0.4611, 0.8337], ["Tm", 0.8906, 0.5388, 0.7464], ["Zr", 0.9268, 0.2962, 0.8093], ["O", 0.6693, 0.3201, 0.9623], ["Zr", 0.4108, 0.6902, 0.7484], ["O", 0.7339, 0.1408, 0.7904], ["O", 0.472, 0.0732, 0.7674], ["Tm", 0.3366, 0.9875, 0.9374], ["Zr", 0.8355, 0.8017, 0.9361], ["O", 0.8467, 0.0599, 0.7398], ["O", 0.3481, 0.6694, 0.9623], ["O", 0.8533, 0.1797, 0.6549], ["O", 0.3369, 0.4964, 0.7729], ["O", 0.331, 0.1645, 0.9617], ["O", 0.7059, 0.8694, 0.859], ["Zr", 0.6362, 0.5608, 0.6882], ["O", 0.8249, 0.6584, 0.9643], ["O", 0.3522, 0.2561, 0.9068], ["O", 0.8835, 0.1084, 0.8325], ["O", 0.9089, 0.6858, 0.9041], ["O", 0.6035, 0.8502, 0.7702], ["O", 0.8136, 0.5441, 0.7019], ["O", 0.6243, 0.5054, 0.8835], ["O", 0.436, 0.8725, 0.7233], ["Zr", 0.6835, 0.9285, 0.8152], ["O", 0.5049, 0.5131, 0.6535], ["Zr", 0.1606, 0.4928, 0.6777], ["O", 0.0827, 0.7315, 0.7285], ["O", 0.586, 0.713, 0.7167], ["Zr", 0.1707, 0.4596, 0.8767], ["O", 0.1678, 0.8376, 0.9621], ["O", 0.9917, 0.3465, 0.705], ["O", 0.1573, 0.3217, 0.9621], ["O", 0.7553, 0.6453, 0.7574], ["Tm", 0.7881, 0.3174, 0.6857], ["Zr", 0.8436, 0.3141, 0.9355], ["O", 0.862, 0.6717, 0.8463], ["O", 0.66, 0.8416, 0.6549], ["O", 0.3365, 0.6756, 0.6555], ["Zr", 0.0366, 0.8298, 0.8737], ["O", 0.6806, 0.8362, 0.9641], ["O", 0.2631, 0.5489, 0.7182], ["O", 0.0773, 0.0171, 0.8482], ["O", 0.6905, 0.0613, 0.6988], ["O", 0.6459, 0.7439, 0.9119], ["Zr", 0.7713, 0.8387, 0.7451], ["O", 0.8283, 0.1657, 0.9642], ["Zr", 0.3056, 0.209, 0.6931], ["Zr", 0.4126, 0.4366, 0.8083], ["O", 0.485, 0.3802, 0.708], ["O", 0.3323, 0.1706, 0.6522], ["O", 0.9927, 0.4604, 0.8923]]}, "definitions": "The barrier for holes is the channel's valence edge less the insulator's, and that for electrons is the insulator's conduction edge less the channel's. By our own rule, the glass's valence edge passes over one filled level for every 20 anions, which in oxides usually puts it 0.2 to 0.7 eV under the highest, and with nitrogen can put it further. Its conduction edge passes over up to as many empty levels that are spread over fewer than ten atoms.", "run_times": ["r²SCAN and HSE06 on the channel's crystal in our DFT code (8 atoms): 8 s on 16 vCPUs (Intel Xeon).", "melt, quench and vibrations of the glass with PET-MAD, 6 runs (97 atoms): 1,408 to 1,802 s each on 4 vCPUs (AMD EPYC).", "r²SCAN relaxation of the glass in our DFT code, 6 runs (97 atoms): 163 to 649 s each on 16 vCPUs (Intel Xeon).", "levels of the glass in our DFT code, once with HSE06 and twice with dielectric-dependent PBE0, 6 runs (97 atoms): 340 to 589 s each on 16 vCPUs (Intel Xeon).", "melt and quench of the insulator on the channel with PET-MAD, 10 runs (274 atoms): 843 to 2,779 s each on 16 vCPUs (AMD EPYC, Intel Xeon).", "r²SCAN relaxation of the stack in our DFT code, 10 runs (370 atoms): 366 to 692 s each on 16 vCPUs (Intel Xeon)."]}